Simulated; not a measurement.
{"formula": "MgWRu2", "space_group": "P4/mmm", "property": "relaxed structure and formation energy", "method": {"name": "r²SCAN", "program": "dft", "known_error": "On alloys and other crystals with few anions or none in our tests, it missed measured formation enthalpies by 0.05 eV per atom and volumes by 1.5% on average. Its competing phases and elements may have used any of our builds. Put on one zero, their energies agreed within 0.13 meV per atom in nine of ten, but about one magnetic run in fifty ended in another state."}, "notes": ["A learned potential took the relaxation's first steps, and DFT finished it. No distortion of lower symmetry was looked for, except any that an order of spins or orbitals brings, so the crystal may be unstable against one.", "The values with spin–orbit coupling rest on a further run, with no atom moved. All the others leave it out.", "The hull is built from a list of measured and predicted phases of these elements, in the same method. Most of those were relaxed by a learned potential and then loosely by DFT, which in a few left the potential's cell as it was.", "In our tests the cohesive energies of 22 transition metals missed by 0.4 eV per atom on average, and a compound carries its elements' errors in proportion.", "The states at the Fermi level are averaged over about 0.1 eV.", "The formation energy is relative to hcp Mg, bcc W and hcp Ru."], "structure": {"cell": {"a": 3.084, "c": 6.26}, "sites": [["Mg", "1a", 0, 0, 0], ["W", "1b", 0, 0, 0.5], ["Ru", "2h", 0.5, 0.5, 0.2649]], "relaxed_in": "r²SCAN", "before_relaxation": {"source": "a calculated one from the Open Quantum Materials Database", "space_group": "P4/mmm", "cell": {"a": 3.102, "c": 6.316}, "sites": [["Mg", "1a", 0, 0, 0], ["W", "1b", 0, 0, 0.5], ["Ru", "2h", 0.5, 0.5, 0.2642]]}}, "values": {"formation_energy_eV_per_atom": -0.131, "energy_above_hull_meV_per_atom": 45, "cohesive_energy_eV_per_atom": 5.7, "band_gap_eV": 0.0, "states_at_fermi_level_per_eV_per_atom": 0.32, "unenhanced_sommerfeld_coefficient_mJ_per_K2_per_mol_of_atoms": 0.75, "density_g_per_cm3": 11.44, "volume_Å3_per_atom": 14.88, "magnetic_order": "none", "formation_energy_with_spin_orbit_eV_per_atom": -0.126, "band_gap_with_spin_orbit_eV": 0.0, "states_at_fermi_level_with_spin_orbit_per_eV_per_atom": 0.33, "dimensions_of_bonding": 3, "is_polar": false, "nearest_neighbours_Å": {"W–Ru": 2.63, "Mg–Ru": 2.74}, "neighbours": {"Mg": "8 Ru at 2.74 Å, 4 Mg at 3.08 Å and 2 W at 3.13 Å", "W": "8 Ru at 2.63 Å, 4 W at 3.08 Å and 2 Mg at 3.13 Å", "Ru": "4 W at 2.63 Å, 4 Mg at 2.74 Å and 5 Ru (1 at 2.94 and 4 at 3.08 Å)"}, "lowest_mixture_of_other_formulas": [{"formula": "WRu3", "space_group": "P6_3/mmc", "share_of_atoms": 0.444, "formation_energy_eV_per_atom": -0.051, "structure_is_from": "the Materials Project"}, {"formula": "Mg3Ru2", "space_group": "P4_132", "share_of_atoms": 0.417, "formation_energy_eV_per_atom": -0.138, "structure_is_from": "the Materials Project"}, {"formula": "W", "share_of_atoms": 0.139}], "energy_above_that_mixture_meV_per_atom": -50}, "notes_on_the_results": {"notes": ["The crystal lies 45 meV per atom above another structure of this formula, one from the Materials Project in space group Fm-3m. That structure has a formation energy of −0.176 eV per atom and 14.5 Å³ per atom, and is listed with 4 atoms in its primitive cell. On its own mesh of k-points, that structure's gap is zero in r²SCAN.", "No lower state came from starting with parallel spins."]}, "run_times": {"relaxation_and_ground_state": ["The learned potential PET-MAD, first guess at the structure, which DFT may not use (4 atoms): 11 s on 4 vCPUs (Intel Xeon).", "r²SCAN single point, 4 runs (4 atoms): from 5 s to 11 s (both of those: 512 k-points, spin-polarised, light settings) on 4 vCPUs, summing to 32 s.", "r²SCAN relaxation (4 atoms, 576 k-points, 7 steps): 17 s on 4 vCPUs (Intel Xeon).", "r²SCAN relaxation (4 atoms, 3,388 k-points, 6 steps): 11 s on 16 vCPUs (Intel Xeon).", "r²SCAN single point with band energies (4 atoms, 810 k-points, bands at 325 k-points): 6 s on 4 vCPUs (AMD EPYC).", "r²SCAN single point with density of states (4 atoms, 2,744 k-points): 30 s on 4 vCPUs (Intel Xeon).", "r²SCAN+SOC single point with density of states (4 atoms, 2,744 k-points): 9 s on 16 vCPUs (AMD EPYC).", "Together these used 12 vCPU-minutes."]}}